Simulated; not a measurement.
{"formula": "Sn6NbOF15", "space_group": "Cc", "property": "Bader charges", "method": {"name": "r²SCAN, with Bader's analysis of the density", "program": "our DFT code", "known_error": "In our tests on over 100 crystals, our DFT code's and VASP's mean charges of an element differed by 0.01 e in the median, and by about 0.3 e at most, in perchlorates, where our DFT code's match a calculation with all the electrons."}, "notes": ["Sites are numbered by element in the order of the structure's list, and are given only where an element's atoms differ by 0.05 e or more.", "A Bader charge is not an oxidation state: in a salt it's usually smaller, and in an alloy it also counts how the atoms share the space.", "Our own script averages the atoms' charges, and gives any maximum of the density on a bond between two like atoms of a non-metal or metalloid to those atoms.", "The values leave out spin–orbit coupling.", "The remaining notes are on the crystal's structure and ground state.", "In a wide-gap oxide of Ti, V, Nb, Ta, Mo or W, the gap in r²SCAN is typically 0 to 15% below the measured edge of absorption, by our tests."], "caution": "The crystal's structure or ground state is in some doubt; see the notes after the results.", "values": {"mean_charges_e": {"Sn": 1.62, "Nb": 3.02, "O": -1.11, "F": -0.78}, "charges_of_unlike_sites_e": {"F1": -0.78, "F2": -0.79, "F3": -0.79, "F4": -0.75, "F5": -0.73, "F6": -0.74, "F7": -0.8, "F8": -0.73, "F9": -0.79, "F10": -0.79, "F11": -0.78, "F12": -0.79, "F13": -0.78, "F14": -0.78, "F15": -0.79}, "mean_basin_volumes_Å3": {"Sn": 24.6, "Nb": 8.9, "O": 16.4, "F": 15.5}}, "structure": {"cell": {"a": 18.792, "b": 7.964, "c": 10.87, "beta": 91.12}, "sites": [["Sn", "4a", 0, 0.0779, 0], ["Sn", "4a", 0.0583, 0.4109, 0.3465], ["Sn", "4a", 0.1312, 0.1834, 0.7263], ["Sn", "4a", 0.2818, 0.181, 0.4032], ["Sn", "4a", 0.3546, 0.4112, 0.7801], ["Sn", "4a", 0.4129, 0.0786, 0.128], ["Nb", "4a", 0.202, 0.3297, 0.0523], ["O", "4a", 0.1503, 0.3388, 0.9137], ["F", "4a", 0.0416, 0.3487, 0.7582], ["F", "4a", 0.0556, 0.1317, 0.5728], ["F", "4a", 0.0723, 0.0241, 0.8366], ["F", "4a", 0.1471, 0.5023, 0.1354], ["F", "4a", 0.1473, 0.1631, 0.1375], ["F", "4a", 0.2706, 0.4986, 0.5074], ["F", "4a", 0.2647, 0.3367, 0.2158], ["F", "4a", 0.2676, 0.1581, 0.001], ["F", "4a", 0.3399, 0.0224, 0.2927], ["F", "4a", 0.3573, 0.1324, 0.5543], ["F", "4a", 0.3699, 0.3478, 0.3676], ["F", "4a", 0.4234, 0.4953, 0.1529], ["F", "4a", 0.4452, 0.3796, 0.9035], ["F", "4a", 0.4666, 0.1215, 0.7249], ["F", "4a", 0.4905, 0.004, 0.4768]], "relaxed_in": "r²SCAN", "starting_structure": "a calculated one from the Alexandria database"}, "ground_state": {"method": "r²SCAN", "program": "our DFT code", "energy_above_hull_meV_per_atom": 0, "magnetic_order": "none"}, "notes_on_the_results": {"notes": ["The remaining notes are on the crystal's structure and ground state.", "The crystal's relaxation moved far from the starting structure."]}, "run_times": {"this_property": ["Our DFT code, r²SCAN single point with Bader charges (46 atoms, 50 k-points): 78 s on 16 vCPUs (Intel Xeon)."]}}